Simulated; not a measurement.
{"formula": "MgCrV(PO4)2F2", "space_group": "P-1", "property": "phonon spectrum", "method": {"name": "harmonic phonons by finite displacements in r²SCAN+U", "program": "The DFT code for the forces and phonopy 4.13 for the interpolation, with our own scripts for the force constants and sums", "known_error": "In our tests of r²SCAN on magnetic insulators, mostly with a U, the highest optical frequency at Γ, without any longitudinal shift, was typically 1% from the measured one and at worst 35% (17 crystals), and the entropy, which lacks the spins' part, up to 22% too low (4)."}, "notes": ["The force constants are from frozen waves at 8 distinct wavevectors, on a superlattice that is at least 10 Å across.", "The LO–TO splitting is from Born charges and ε∞ found by perturbation theory with PBEsol+U, on the crystal as relaxed in PBEsol+U, with a U of 2.8 eV on Cr and 2.4 eV on V, so the longitudinal modes and the highest frequency are less sure than the rest.", "The optical frequencies at Γ are without the shift of the longitudinal modes.", "The sums over the modes are given whether or not the crystal survives to each temperature, and leave out anharmonicity, thermal expansion and the spins' part.", "An instability between the calculated wavevectors could be missed, as could a weak one to a uniform strain.", "The Debye temperature is that of a Debye spectrum with the same mean frequency, and can lie far from the usual one, which rests on the sound waves.", "The dispersion's lines are in the reciprocal axes of the conventional cell, and run from Γ up to the wave that doubles the primitive cell. A point with * is interpolated, which is least sure for the lowest branches, and can make a real mode imaginary. At ζ = 0 the longitudinal modes have their shift for that direction.", "Wavevectors q are in the reciprocal axes of the conventional cell.", "The remaining notes are on the crystal's structure and ground state.", "In our tests on oxides, the gap in r²SCAN with a U missed measured ones by 0.5 eV on average, and was about as often too wide as too narrow.", "r²SCAN+U can choose the wrong magnetic order, or give one to a crystal that really has none."], "structure": {"cell": {"a": 5.087, "b": 5.384, "c": 7.277, "alpha": 110.87, "beta": 108.65, "gamma": 91.8}, "sites": [["Mg", "1a", 0, 0, 0], ["Cr", "1c", 0, 0.5, 0], ["V", "1f", 0.5, 0, 0.5], ["P", "2i", 0.3834, 0.6038, 0.7453], ["O", "2i", 0.1791, 0.6812, 0.8688], ["O", "2i", 0.3095, 0.3103, 0.0897], ["O", "2i", 0.3231, 0.3014, 0.6261], ["O", "2i", 0.3466, 0.769, 0.6112], ["F", "2i", 0.1443, 0.8538, 0.2311]], "relaxed_in": "r²SCAN+U (U = 1 eV on Cr and 1 eV on V)", "starting_structure": "a calculated one from the Materials Project"}, "values": {"has_imaginary_modes": false, "highest_frequency_cm-1": 1256, "optical_frequencies_at_gamma_cm-1": [94, 132, 135, 142, 171, 179, 225, 244, 253, 260, 267, 289, 301, 307, 319, 334, 335, 354, 364, 378, 387, 428, 437, 471, 483, 489, 510, 525, 562, 574, 595, 613, 635, 651, 936, 955, 997, 1030, 1057, 1089, 1101, 1139], "highest_longitudinal_frequency_at_gamma_cm-1": 1221, "frequencies_at_zone_boundary_cm-1": {"q = (1/2, 0, 1/2)": [66, 87, 96, 121, 130, 145, 184, 196, 211, 217, 246, 256, 276, 283, 293, 305, 308, 314, 338, 340, 350, 353, 381, 388, 406, 424, 468, 480, 521, 526, 538, 546, 580, 589, 613, 644, 651, 959, 989, 990, 1067, 1089, 1092, 1098, 1151], "q = (1/2, 0, 0)": [73, 101, 122, 123, 147, 163, 166, 176, 200, 227, 231, 269, 277, 290, 294, 300, 303, 324, 335, 346, 354, 365, 385, 391, 396, 397, 461, 471, 523, 527, 533, 544, 592, 616, 626, 635, 640, 957, 987, 1012, 1051, 1093, 1096, 1106, 1123], "q = (0, 1/2, 0)": [80, 107, 109, 117, 151, 170, 172, 186, 202, 209, 233, 254, 256, 277, 279, 296, 309, 338, 338, 349, 361, 362, 391, 393, 396, 442, 462, 497, 498, 517, 520, 550, 572, 589, 618, 659, 675, 930, 962, 995, 1034, 1062, 1076, 1104, 1249], "q = (0, 0, 1/2)": [84, 95, 104, 109, 128, 130, 154, 167, 170, 184, 216, 237, 254, 278, 294, 296, 310, 324, 349, 351, 379, 388, 395, 406, 407, 410, 489, 496, 504, 517, 537, 548, 584, 588, 619, 631, 658, 942, 954, 1029, 1030, 1088, 1102, 1131, 1149], "q = (0, 1/2, 1/2)": [88, 104, 109, 135, 141, 156, 173, 186, 190, 236, 244, 247, 265, 267, 280, 283, 303, 327, 330, 344, 371, 372, 380, 399, 401, 462, 468, 481, 490, 520, 522, 546, 577, 584, 616, 655, 675, 933, 960, 1010, 1024, 1060, 1081, 1103, 1256], "q = (1/2, 1/2, 1/2)": [114, 140, 142, 151, 160, 179, 201, 209, 218, 232, 239, 254, 274, 283, 285, 295, 305, 315, 342, 345, 360, 366, 374, 381, 396, 414, 448, 473, 494, 543, 546, 556, 572, 603, 622, 633, 649, 957, 980, 1001, 1052, 1055, 1067, 1111, 1220], "q = (1/2, 1/2, 0)": [125, 129, 133, 166, 166, 177, 199, 201, 214, 237, 246, 263, 271, 282, 288, 295, 302, 306, 330, 332, 358, 362, 385, 392, 413, 420, 439, 476, 487, 524, 546, 557, 581, 610, 618, 634, 644, 955, 977, 1011, 1052, 1054, 1064, 1111, 1222]}, "dispersion_cm-1": {"(ζ, 0, 0)": {"ζ = 0": [0, 0, 0, 94, 132, 135, 143, 171, 179, 225, 244, 253, 262, 267, 290, 301, 308, 321, 334, 336, 354, 370, 387, 399, 431, 443, 483, 489, 499, 512, 539, 563, 575, 595, 616, 635, 652, 955, 994, 1030, 1056, 1069, 1089, 1101, 1139], "ζ = 1/4*": [45, 73, 104, 111, 139, 148, 165, 178, 199, 208, 241, 248, 266, 274, 291, 300, 307, 321, 331, 344, 365, 368, 382, 390, 420, 422, 473, 482, 505, 525, 533, 550, 581, 600, 627, 639, 646, 956, 991, 1016, 1055, 1085, 1093, 1099, 1134], "ζ = 1/2": [73, 101, 122, 123, 147, 163, 166, 176, 200, 227, 231, 269, 277, 290, 294, 300, 303, 324, 335, 346, 354, 365, 385, 391, 396, 397, 461, 471, 523, 527, 533, 544, 592, 616, 626, 635, 640, 957, 987, 1012, 1051, 1093, 1096, 1106, 1123]}, "(0, ζ, 0)": {"ζ = 0": [0, 0, 0, 94, 132, 135, 142, 171, 179, 226, 244, 253, 260, 267, 301, 305, 308, 319, 334, 335, 354, 365, 378, 387, 429, 465, 483, 489, 498, 512, 562, 563, 581, 595, 613, 635, 657, 936, 955, 998, 1030, 1059, 1089, 1139, 1210], "ζ = 1/4*": [56, 72, 104, 126, 133, 141, 147, 188, 209, 217, 220, 238, 265, 275, 281, 293, 315, 327, 335, 350, 364, 370, 372, 387, 419, 453, 474, 495, 499, 512, 539, 552, 574, 598, 613, 649, 668, 933, 959, 996, 1033, 1059, 1094, 1107, 1234], "ζ = 1/2": [80, 107, 109, 117, 151, 170, 172, 186, 202, 209, 233, 254, 256, 277, 279, 296, 309, 338, 338, 349, 361, 362, 391, 393, 396, 442, 462, 497, 498, 517, 520, 550, 572, 589, 618, 659, 675, 930, 962, 995, 1034, 1062, 1076, 1104, 1249]}, "(0, 0, ζ)": {"ζ = 0": [0, 0, 0, 94, 132, 135, 142, 171, 182, 225, 244, 254, 267, 268, 291, 301, 314, 333, 334, 340, 354, 365, 387, 401, 428, 438, 483, 489, 497, 525, 535, 563, 578, 595, 613, 635, 652, 940, 955, 1026, 1030, 1089, 1101, 1131, 1139], "ζ = 1/4*": [56, 61, 83, 95, 132, 134, 139, 170, 176, 219, 225, 246, 263, 264, 289, 304, 313, 326, 341, 353, 363, 370, 392, 400, 421, 429, 484, 495, 498, 522, 535, 555, 582, 591, 617, 632, 655, 941, 954, 1029, 1029, 1089, 1101, 1131, 1145], "ζ = 1/2": [84, 95, 104, 109, 128, 130, 154, 167, 170, 184, 216, 237, 254, 278, 294, 296, 310, 324, 349, 351, 379, 388, 395, 406, 407, 410, 489, 496, 504, 517, 537, 548, 584, 588, 619, 631, 658, 942, 954, 1029, 1030, 1088, 1102, 1131, 1149]}}, "density_of_states": {"bin_width_cm-1": 100, "percent_of_modes": [3, 16, 16, 19, 10, 11, 8, 0, 0, 5, 8, 3, 1]}, "mean_frequency_cm-1": 475, "mean_frequency_by_element_cm-1": {"Mg": 329, "Cr": 330, "V": 300, "P": 649, "O": 524, "F": 337}, "debye_temperature_of_the_mean_frequency_K": 911, "widest_gap_cm-1": 255, "branch_groups": [{"branches": 37, "range_cm-1": [0, 675], "kinetic_energy_percent": {"O": 49, "F": 16, "P": 10}}, {"branches": 8, "range_cm-1": [930, 1256], "kinetic_energy_percent": {"O": 71, "P": 28}}], "zero_point_energy_meV_per_atom": 88.3, "vibrational_free_energy_meV_per_atom": {"50 K": 88, "100 K": 87, "200 K": 81, "298 K": 68, "600 K": -3, "1000 K": -148}, "vibrational_entropy_J_per_K_mol_atoms": {"50 K": 0.7, "100 K": 3.1, "200 K": 9.4, "298 K": 15.3, "600 K": 28.9, "1000 K": 40.6}, "isochoric_heat_capacity_J_per_K_mol_atoms": {"50 K": 1.7, "100 K": 5.9, "200 K": 12.7, "298 K": 16.7, "600 K": 21.8, "1000 K": 23.7}, "isochoric_specific_heat_at_298_K_J_per_g_K": 0.703, "mean_on_site_force_constant_N_per_m": {"Mg": 185, "Cr": 415, "V": 330, "P": 1004, "O": 363, "F": 145}, "rms_displacement_along_one_axis_at_298_K_Å": {"Mg": 0.082, "Cr": 0.063, "V": 0.066, "P": 0.065, "O": 0.092, "F": 0.086}, "rms_displacement_along_one_axis_at_0_K_Å": {"Mg": 0.052, "Cr": 0.037, "V": 0.038, "P": 0.039, "O": 0.058, "F": 0.057}, "rms_displacement_by_axis_at_298_K_Å": {"Mg": {"a": 0.082, "b": 0.063, "c": 0.095}, "Cr": {"a": 0.062, "b": 0.056, "c": 0.07}, "V": {"a": 0.075, "b": 0.061, "c": 0.065}, "P": {"a": 0.059, "b": 0.063, "c": 0.066}, "O": {"a": 0.086, "b": 0.084, "c": 0.099}, "F": {"a": 0.097, "b": 0.085, "c": 0.087}}}, "ground_state": {"method": "r²SCAN+U", "program": "dft", "energy_above_hull_meV_per_atom": 39, "magnetic_order": "antiferromagnetic"}, "notes_on_the_results": {"notes": ["The zone's boundary is listed only where a wave doubles the cell. The softest mode there has 39% of its kinetic energy on O, 23% on V, 12% on Cr and 11% on F.", "The forces are those of its calculated antiferromagnetic order at 0 K."]}, "run_times": {"this_property": ["r²SCAN+U single point, 228 runs (spin-polarised): from 44 s (30 atoms, 108 k-points) to 8.0 min (60 atoms, 54 k-points) on 16 vCPUs, summing to 8.2 h.", "PBEsol+U single point, 3 runs (30 atoms, spin-polarised): from 10 s (30 k-points) to 18 s (120 k-points) on 16 vCPUs, summing to 41 s.", "PBEsol+U search for the lowest filling of the orbitals (30 atoms, 8 k-points, spin-polarised, light settings): 95 s on 4 vCPUs (Intel Xeon).", "PBEsol+U relaxation (30 atoms, 30 k-points, spin-polarised, 5 steps): 19 s on 16 vCPUs (AMD EPYC).", "PBEsol+U single point with band energies, 2 runs (30 atoms, 120 k-points, spin-polarised): 41 s (bands at 54 k-points) and 42 s (bands at 115 k-points) on 16 vCPUs.", "PBEsol+U DFPT permittivity and Born charges with their ground state (30 atoms, 60 k-points, further k-points of its own for the field's response, spin-polarised): 1.8 min on 16 vCPUs (AMD EPYC).", "phonopy, phonon spectrum and thermal properties from given force constants (15 atoms): 26 s on 4 vCPUs (Intel Xeon).", "phonopy, phonon density of states from given force constants (15 atoms): 12 s on 4 vCPUs (Intel Xeon).", "phonopy, phonon dispersion from given force constants (15 atoms): 2 s on 4 vCPUs (Intel Xeon).", "Together these used 133 vCPU-hours."]}}